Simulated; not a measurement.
{"formula": "Ti2Fe2Co2InGa", "space_group": "P-4m2", "property": "plasma frequency and Fermi velocity", "method": {"name": "r²SCAN", "program": "The DFT code and BoltzTraP2 26.3.1", "known_error": "In our tests on 28 metals, its plasma frequencies missed the measured ones by 13% in the median and were mostly too high, most of all in the magnets Fe and FeSn, at 1.7 and 2.6 times the measured."}, "notes": ["BoltzTraP2 interpolated the bands from 768 irreducible k-points. The sums over the Fermi surface are at 300 K, without spin–orbit coupling. The plasma frequency is Drude's, unscreened. All electrons are taken to have one mean free path λ, which isn't calculated. Correlations that make electrons heavier are left out.", "These are the figures of the magnetic order that is given, and can change much with that order.", "The remaining notes are on the crystal's structure and ground state.", "r²SCAN puts the magnetic metals Cr, Fe and Co too low in energy beside many of their compounds, so one that has been made can seem unstable, most of all where that element is among its competing phases.", "r²SCAN can give a metal moments that are too large, or that the real one lacks, and can choose the wrong order."], "structure": {"cell": {"a": 4.274, "c": 5.884}, "sites": [["Ti", "1a", 0, 0, 0], ["Ti", "1c", 0.5, 0.5, 0.5], ["Fe", "2g", 0, 0.5, 0.2617], ["Co", "2g", 0, 0.5, 0.7367], ["In", "1b", 0.5, 0.5, 0], ["Ga", "1d", 0, 0, 0.5]], "relaxed_in": "r²SCAN", "starting_structure": "a calculated one from the Open Quantum Materials Database"}, "values": {"plasma_frequency_eV": 2.14, "rms_fermi_velocity_1e5_m_per_s": 2.43, "resistivity_times_mean_free_path_1e-16_ohm_m2": 29.8, "lowest_plasma_frequency_eV": 1.58, "highest_plasma_frequency_eV": 2.37, "resistivity_times_mean_free_path_along_best_axis_1e-16_ohm_m2": 25.2, "resistivity_times_mean_free_path_along_worst_axis_1e-16_ohm_m2": 47.5}, "ground_state": {"method": "r²SCAN", "program": "dft", "energy_above_hull_meV_per_atom": 137, "magnetic_order": "antiferromagnetic"}, "notes_on_the_results": {"notes": ["The plasma frequency is 2.37 eV in the ab plane and 1.58 along c, with a root mean square of 2.14. On their own k-mesh, these sums have 0.40 states per eV and atom at the Fermi level.", "The resistivity times λ is 25.2 × 10⁻¹⁶ Ω m² in the ab plane and 47.5 along c, with a harmonic mean of 29.8."]}, "run_times": {"this_property": ["r²SCAN single point with band energies, 5 runs (8 atoms, 864 k-points, spin-polarised): from 23 s (bands at 123 k-points) to 46 s (bands at 768 k-points) on 16 vCPUs (AMD EPYC), summing to 3.1 min.", "BoltzTraP2, band interpolation and Boltzmann transport, 3 runs (8 atoms, 10 bands): from 5 s (123 irreducible k-points) to 6 s (768 irreducible k-points) on 4 vCPUs (AMD EPYC), summing to 17 s.", "Together these used 52 vCPU-minutes."]}}